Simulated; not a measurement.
{"formula": "TiV2MoO6", "space_group": "R3", "property": "a calculation that gave no result", "of": {"calculation": "a switching path"}, "method": {"name": "a switching path, for the crystal as relaxed in r²SCAN+U (U = 1.4 eV on Ti, 1 eV on V and 2.7 eV on Mo)", "program": "Our DFT code for the ground state"}, "notes": ["The remaining notes are on the crystal's structure and ground state.", "In r²SCAN+U, our DFT code puts Mo₂O₃, of which our lists have no measured sample, 0.2 eV per Mo below a mixture of Mo and MoO₂, with the metal at its fitted energy. VASP, whose U acts on other orbitals, puts it 0.1 eV above. So the energy of a reaction in which trivalent Mo changes its valence is unsure by a few tenths of an eV per Mo, which can bear on the energy above the hull.", "The gap in r²SCAN+U may be too narrow, but a U on Mo or W can also open a gap in a crystal that is really a metal.", "r²SCAN+U can choose the wrong magnetic order, or give one to a crystal that really has none."], "caution": "The crystal's structure or ground state is in some doubt; see the notes after the results.", "structure": {"cell": {"a": 5.093, "c": 14.347}, "sites": [["Ti", "3a", 0, 0, 0], ["V", "3a", 0, 0, 0.1951], ["V", "3a", 0, 0, 0.6988], ["Mo", "3a", 0, 0, 0.5029], ["O", "9b", -0.0076, 0.6917, 0.095], ["O", "9b", 0.0157, 0.3219, 0.6038]], "relaxed_in": "r²SCAN+U (U = 1.4 eV on Ti, 1 eV on V and 2.7 eV on Mo)", "starting_structure": "a calculated one from the Alexandria database"}, "ground_state": {"method": "r²SCAN+U", "program": "our DFT code", "energy_above_hull_meV_per_atom": 12, "magnetic_order": "antiferromagnetic"}, "notes_on_the_results": {"notes": ["The polarisation would be the change from a reference, a non-polar structure halfway to the reversed crystal, and each one that DFT was given couldn't be relaxed, or changed too far as it relaxed. The search found only far references, which take a large shear, or a shift of over 1.2 Å for some atom or 0.56 Å as a root mean square. A real crystal may well not switch by so long a route.", "The remaining notes are on the crystal's structure and ground state.", "The lowest calculated mixture of competing phases rests on the fitted energy of Mo, with which that metal's compounds are usually off by 0.1 eV for each of its atoms, and seldom by over 0.3. Alloys and other metal-rich compounds of Mo are left out in r²SCAN+U, and one of them might lower the mixture."]}, "run_times": {"this_calculation": ["Our DFT code, r²SCAN+U relaxation, with its SCF unconverged, 2 runs (20 atoms, 96 k-points, spin-polarised, 1 step): 3.8 to 4.2 min each on 16 vCPUs (Intel Xeon).", "Our DFT code, r²SCAN+U relaxation, unconverged (20 atoms, 96 k-points, spin-polarised, 40 steps): 52 min on 32 vCPUs (Intel Xeon).", "Our DFT code, r²SCAN+U relaxation, 4 runs (20 atoms, spin-polarised): from 79 s (200 k-points, 5 steps) to 2.7 min (96 k-points, 10 steps) on 16 vCPUs (Intel Xeon), summing to 7.5 min.", "Our DFT code, r²SCAN+U single point, 2 runs (20 atoms, 420 k-points, spin-polarised): 1.9 to 2.1 min each on 16 vCPUs (Intel Xeon).", "Our DFT code, r²SCAN+U relaxation, stopped by an error (20 atoms, 96 k-points, spin-polarised, 40 steps): 55 min on 32 vCPUs (Intel Xeon).", "Together these used 62 vCPU-hours."]}}